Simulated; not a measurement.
{"material": "P6/mmm NbB₂(10-11) on Pm-3m BaNbO₃(100)", "family": "joints between two conductors", "design": {"substrate": "BaNbO3", "film": "NbB2", "fit": 1}, "method": "One abrupt interface between two stoichiometric slabs in vacuum, at 0 K, with the film strained to the substrate. Indices are on the axes of each space group's standard setting. Each crystal was relaxed beforehand in r²SCAN+rVV10 in VASP. The learned potential PET-MAD ranked its faces and endings, and with D3 chose the arrangement, and but for magnetic metals and some other magnets set the film's thinning and inner displacements and each slab's far face, which DFT holds as they are. r²SCAN+rVV10 in our DFT code (PAW, 480 eV, dipole correction) relaxed up to 6 Å on each side of the interface, and the same atoms of each slab alone, for up to three pairs of endings. The values are those of the pair with the highest work of separation less the cost of its two cuts, which is the potential's less what the bare slabs gain in DFT.", "check_against_measurements": {"summary": "The works were compared with published values for 30 pairs. The 6 pairs of solid elements, whose values rest on estimated surface energies, were 0.27 J/m² off (root mean square), but the 24 of a metal on a carbide, nitride or boride, mostly measured as liquid drops and then raised by 28% (the median by which the solid metals' calculated surface energies exceed their liquids' measured surface tensions), were 1.3 J/m² too high on average, and their differences hardly beat predicting none (1.15 against 1.26 J/m²). The work functions of 41 faces, nearly all of elements, were 0.31 eV off, and 0.11 eV too low on average. Works between other compounds, and the distance, are unchecked. About a fifth of the library was added after this comparison: most of its magnets, ordered alloys and semimetals, every crystal of over 24 atoms, and those with Pr, Nd or a noble gas.", "properties": {"work of separation": {"bar": "missed, with an error in a change of 1.18 J/m², against a bar of 0.45 and 1.44 for predicting no change", "least_change_taken_as_resolved": "1.45 J/m²"}, "contact potential": {"bar": "missed, with an error in a change of 0.41 eV, against a bar of 0.30 and 0.82 for predicting no change", "least_change_taken_as_resolved": "0.45 eV"}}}, "warnings": ["BaNbO₃ is taken to have no magnetic order, and so has no spin here, whether or not r²SCAN would give it a moment.", "Nothing tests how far the two crystals would react in time, or whether this interface could be grown. Other faces, endings or oxygen contents can give very different values."], "substrate": {"formula": "BaNbO3", "space_group": "Pm-3m", "lattice_lengths_A": [4.087, 4.087, 4.087], "face": "(100)", "cells_in_the_ending": 1, "outer_planes_before_relaxing": "NbO₂, BaO at 2.0 Å", "on_the_relaxed_bare_face": "each element's outermost atom lies at a depth of 0.0 Å for O, 0.1 Å for Nb and 1.9 Å for Ba", "bare_work_function_eV": 2.39}, "film": {"formula": "NbB2", "space_group": "P6/mmm", "lattice_lengths_A": [3.098, 3.098, 3.32], "face": "(10-11)", "cells_in_the_ending": 1, "outer_planes_before_relaxing": "B, Nb at 0.3 Å, B at 0.7 Å, B at 2.1 Å", "on_the_relaxed_bare_face": "each element's outermost atom lies at a depth of 0.0 Å for B and 0.4 Å for Nb", "note": "The lattice lengths are the unstrained crystal's, and the bare levels the strained film's.", "bare_work_function_eV": 4.41}, "fit": "9 cells of NbB₂(10-11) on 7 of BaNbO₃(100), with [1-210] along [012], in 116.9 Å² and 267 atoms; the film is strained by +0.6% and −2.3% in the plane and +0.6% along its normal", "values": {"work_of_separation_J_per_m2": 1.94, "shortest_distance_across_A": 2.2, "contact_potential_eV": 2.02}, "standard_errors": {}, "definitions": {"work_of_separation_J_per_m2": "The energy to part the interface into two relaxed slabs, with the film still strained.", "shortest_distance_across_A": "The shortest distance between an atom of the substrate and one of the film.", "contact_potential_eV": "The film's work function less the substrate's, on the bare faces that join."}, "search": ["the learned potential PET-MAD, with D3's dispersion, relaxed 32 placings of 2 pairs of endings, and has a work of separation of 2.32 J/m² for this one", "BaNbO₃ ends, before relaxing and in one cell of its face, in NbO₂, BaO at 2.0 Å", "NbB₂ ends, before relaxing and in one cell of its face, in B, Nb at 0.3 Å, B at 0.7 Å, B at 2.1 Å"], "other_endings": ["in the same DFT with BaNbO₃ ending in BaO, NbO₂ at 2.0 Å, which ranks 0.52 J/m² behind: contact potential +2.13 eV and work of separation 1.40 J/m², with a bare work function of 2.28 eV for BaNbO₃ and B–Ba nearest across (its joined cell's furthest atom, of B, moved 0.31 Å)"], "bonding": "shortest distance across 2.20 Å (Nb–O, the film's atom first); contacts within 1.17 times their covalent radii and 0.7 Å of both atoms' shortest: Nb–O 6.8 per nm² at 2.20–2.60 Å, B–Nb 12.0 per nm² at 2.22–2.86 Å, Nb–Nb 5.1 per nm² at 2.87–3.00 Å", "structure": {"cell_A": [[4.087, 8.174, 0.0], [-12.261, 4.087, 0.0], [0.0, 0.0, 38.4]], "symbols": "Ba O Nb O O Ba O Nb O O Ba O Nb O O Ba O Nb O O Ba O Nb O O Ba O Nb O O Ba O Nb O O Ba O Nb O O Ba O Nb O O Ba O Nb O O Ba O Nb O O Ba O Nb O O Ba O Nb O O Ba O Nb O O Ba O Nb O O Ba O Nb O O Ba O Nb O O Ba O Nb O O Ba O Nb O O Ba O Nb O O Ba O Nb O O B Nb B B Nb B B Nb B B Nb B B Nb B B Nb B B Nb B B Nb B B Nb B B Nb B B Nb B B Nb B B Nb B B Nb B B Nb B B Nb B B Nb B B Nb B B Nb B B Nb B B Nb B B Nb B B Nb B B Nb B B Nb B B Nb B B Nb B B Nb B B Nb B B Nb B B Nb B B Nb B B Nb B B Nb B B Nb B B Nb B B Nb B B Nb B B Nb B B Nb B B Nb B B Nb B B Nb B B Nb B B Nb B B Nb B B Nb B B Nb B B Nb B B Nb B B Nb B B Nb B B Nb B B Nb B", "substrate_atoms": 105, "positions_from_the_learned_potential_A": [[-8.17, 4.09, 7.63], [-6.13, 6.13, 7.54], [-6.13, 6.13, 9.56], [-8.17, 6.13, 9.56], [-6.13, 4.08, 9.56], [-8.18, 4.08, 11.64], [-6.13, 6.13, 11.61], [-6.13, 6.12, 13.7], [-8.16, 6.13, 13.62], [-6.13, 4.08, 13.6], [-8.15, 3.98, 15.77], [-6.05, 6.03, 15.65], [-6.35, 6.24, 17.8], [-8.22, 6.1, 17.15], [-6.17, 4.11, 17.83], [-8.17, 8.17, 7.63], [-6.13, 10.21, 7.54], [-6.13, 10.22, 9.56], [-8.17, 10.22, 9.56], [-6.13, 8.17, 9.56], [-8.18, 8.17, 11.64], [-6.13, 10.22, 11.61], [-6.12, 10.22, 13.68], [-8.18, 10.22, 13.63], [-6.13, 8.18, 13.65], [-8.25, 8.25, 15.7], [-6.11, 10.31, 15.67], [-6.12, 10.12, 17.91], [-8.2, 10.24, 17.85], [-6.24, 8.22, 17.27], [-4.08, 4.09, 7.63], [-2.05, 6.13, 7.54], [-2.04, 6.13, 9.56], [-4.09, 6.13, 9.56], [-2.04, 4.08, 9.56], [-4.09, 4.08, 11.64], [-2.04, 6.13, 11.61], [-2.06, 6.12, 13.71], [-4.08, 6.13, 13.62], [-2.04, 4.1, 13.61], [-4.08, 4.1, 15.93], [-2.12, 6.06, 15.71], [-2.24, 6.22, 17.99], [-4.32, 6.39, 17.79], [-1.98, 4.07, 17.85], [-4.08, 8.17, 7.63], [-2.05, 10.21, 7.54], [-2.04, 10.22, 9.56], [-4.09, 10.22, 9.56], [-2.04, 8.17, 9.56], [-4.09, 8.17, 11.64], [-2.04, 10.22, 11.61], [-6.11, 2.05, 13.68], [-4.08, 10.21, 13.63], [-2.04, 8.17, 13.66], [-4.1, 8.18, 15.75], [-6.08, 2.15, 15.66], [-1.92, 10.11, 17.83], [-4.02, 10.08, 17.83], [-2.03, 8.2, 17.37], [-12.26, 4.09, 7.63], [-10.22, 6.13, 7.54], [-10.22, 6.13, 9.56], [-0.0, 2.04, 9.56], [-10.22, 4.08, 9.56], [4.08, 8.17, 11.64], [-10.22, 6.13, 11.61], [-10.22, 6.13, 13.66], [-0.01, 2.04, 13.6], [-10.21, 4.08, 13.59], [-8.14, 12.19, 15.76], [-10.25, 6.14, 15.57], [-10.14, 6.06, 17.71], [0.11, 2.06, 17.33], [-10.28, 4.05, 17.68], [0.01, 4.09, 7.63], [2.04, 6.13, 7.54], [2.04, 6.13, 9.56], [-0.0, 6.13, 9.56], [-10.22, 8.17, 9.56], [-0.0, 4.08, 11.64], [2.04, 6.13, 11.61], [2.03, 6.13, 13.68], [-0.01, 6.13, 13.65], [2.03, 4.09, 13.6], [-0.01, 4.17, 15.86], [2.0, 6.05, 15.7], [1.98, 6.11, 17.99], [-0.12, 6.28, 17.85], [-10.05, 8.09, 17.8], [0.01, 8.17, 7.63], [-2.05, 2.04, 7.54], [-2.04, 2.04, 9.56], [-4.09, 2.04, 9.56], [2.04, 8.17, 9.56], [-0.0, 8.17, 11.64], [-2.04, 2.04, 11.61], [-2.04, 2.06, 13.67], [-4.08, 2.05, 13.62], [2.04, 8.17, 13.64], [0.04, 8.13, 15.79], [-2.07, 2.12, 15.61], [-1.86, 1.96, 17.72], [-3.91, 1.9, 17.73], [2.14, 8.14, 17.43], [-3.52, 4.7, 30.86], [-2.58, 2.58, 30.46], [-4.77, 3.61, 30.44], [-5.76, 4.08, 28.81], [-3.42, 4.66, 28.45], [-5.6, 5.68, 28.12], [-3.44, 2.98, 26.72], [-5.62, 4.01, 26.37], [-3.25, 4.57, 26.02], [-4.27, 5.05, 24.62], [-3.26, 2.9, 24.27], [-5.45, 3.92, 23.92], [-1.9, 3.93, 22.52], [-4.1, 4.97, 22.21], [-3.09, 2.82, 21.83], [-4.12, 3.32, 20.39], [-1.76, 3.88, 20.03], [-3.92, 4.9, 19.9], [-6.7, 7.88, 30.86], [-5.76, 5.76, 30.46], [-7.95, 6.79, 30.44], [-8.94, 7.25, 28.81], [-6.6, 7.84, 28.45], [-8.78, 8.86, 28.12], [-6.62, 6.16, 26.72], [-8.8, 7.19, 26.37], [-6.43, 7.75, 26.02], [-7.45, 8.23, 24.62], [-6.44, 6.07, 24.25], [-8.62, 7.1, 23.91], [-5.1, 7.11, 22.51], [-7.27, 8.13, 22.14], [-6.27, 5.99, 21.76], [-7.28, 6.47, 20.2], [-4.85, 6.99, 20.08], [-7.12, 8.08, 19.74], [-4.88, 1.98, 30.86], [0.15, 8.03, 30.46], [-2.04, 9.06, 30.44], [-3.04, 9.52, 28.81], [-4.78, 1.93, 28.45], [-6.96, 2.96, 28.12], [-0.72, 8.43, 26.72], [-2.9, 9.46, 26.37], [-4.62, 1.85, 26.02], [-5.63, 2.33, 24.62], [-0.54, 8.35, 24.27], [-2.73, 9.37, 23.92], [-3.28, 1.22, 22.53], [-5.47, 2.24, 22.2], [-0.38, 8.26, 21.84], [-1.4, 8.74, 20.37], [-3.19, 1.2, 20.16], [-5.36, 2.2, 19.94], [-8.06, 5.15, 30.86], [-7.12, 3.04, 30.46], [-9.31, 4.07, 30.44], [-10.3, 4.53, 28.81], [-7.96, 5.11, 28.45], [-10.14, 6.14, 28.12], [-7.99, 3.44, 26.72], [-10.16, 4.46, 26.37], [-7.79, 5.03, 26.02], [-8.81, 5.51, 24.62], [-7.8, 3.35, 24.26], [-9.98, 4.38, 23.91], [-6.45, 4.39, 22.5], [-8.63, 5.43, 22.14], [-7.64, 3.28, 21.78], [-8.65, 3.79, 20.33], [-6.29, 4.32, 20.0], [-8.56, 5.4, 19.76], [1.02, 4.25, 30.86], [-10.3, 6.22, 30.46], [-0.23, 3.16, 30.44], [-1.22, 3.62, 28.81], [1.12, 4.2, 28.45], [-1.06, 5.23, 28.12], [1.1, 2.53, 26.72], [-1.08, 3.55, 26.37], [1.29, 4.12, 26.02], [0.27, 4.6, 24.62], [-10.98, 6.53, 24.26], [-0.9, 3.46, 23.92], [-9.63, 7.57, 22.51], [0.45, 4.51, 22.21], [-10.82, 6.45, 21.79], [0.43, 2.84, 20.27], [-9.52, 7.56, 20.06], [0.56, 4.47, 19.9], [-2.15, 7.43, 30.86], [-1.22, 5.31, 30.46], [-3.4, 6.34, 30.44], [-4.4, 6.8, 28.81], [-2.06, 7.38, 28.45], [-4.24, 8.41, 28.12], [-2.08, 5.71, 26.72], [-4.26, 6.73, 26.37], [-1.89, 7.3, 26.02], [-2.91, 7.78, 24.62], [-1.9, 5.62, 24.27], [-4.08, 6.65, 23.92], [-0.55, 6.66, 22.53], [-2.74, 7.69, 22.18], [-1.71, 5.53, 21.83], [-2.72, 6.0, 20.42], [-0.36, 6.58, 20.06], [-2.56, 7.61, 19.83], [-5.33, 10.6, 30.86], [-4.39, 8.49, 30.46], [-6.58, 9.51, 30.44], [-7.58, 9.98, 28.81], [-5.24, 10.56, 28.45], [-7.41, 11.59, 28.12], [-5.26, 8.88, 26.72], [-7.44, 9.91, 26.37], [-5.07, 10.48, 26.02], [-6.09, 10.96, 24.62], [-5.08, 8.8, 24.26], [-7.26, 9.82, 23.92], [-3.74, 9.84, 22.51], [-5.92, 10.86, 22.2], [-4.91, 8.7, 21.8], [-5.93, 9.16, 20.33], [-3.64, 9.79, 20.06], [-5.79, 10.82, 19.95], [-0.34, 1.52, 30.86], [-7.57, 11.67, 30.46], [2.5, 8.61, 30.44], [-2.58, 0.9, 28.81], [-0.24, 1.48, 28.45], [-2.42, 2.5, 28.12], [3.82, 7.98, 26.72], [-2.44, 0.83, 26.37], [-0.07, 1.39, 26.02], [-1.09, 1.87, 24.62], [-8.25, 11.97, 24.26], [1.82, 8.92, 23.92], [-10.99, 4.85, 22.52], [-0.91, 1.79, 22.17], [-8.11, 11.89, 21.83], [3.16, 8.3, 20.37], [-10.84, 4.75, 20.14], [-0.83, 1.72, 19.82], [2.39, 6.97, 30.86], [-8.94, 8.94, 30.46], [1.14, 5.88, 30.44], [0.14, 6.35, 28.81], [2.48, 6.93, 28.45], [0.31, 7.95, 28.12], [2.46, 5.25, 26.72], [0.28, 6.28, 26.37], [2.65, 6.84, 26.02], [1.63, 7.32, 24.62], [-9.62, 9.25, 24.27], [0.46, 6.19, 23.93], [-8.27, 10.29, 22.53], [1.8, 7.24, 22.21], [-9.44, 9.18, 21.83], [1.78, 5.57, 20.43], [-8.14, 10.22, 20.06], [1.95, 7.2, 19.9]], "relaxed_positions_A": [[-8.17, 4.09, 7.63], [-6.13, 6.13, 7.54], [-6.13, 6.13, 9.56], [-8.17, 6.13, 9.56], [-6.13, 4.08, 9.56], [-8.18, 4.08, 11.64], [-6.13, 6.13, 11.61], [-6.14, 6.12, 13.69], [-8.18, 6.13, 13.63], [-6.13, 4.09, 13.6], [-8.16, 3.98, 15.8], [-6.08, 6.02, 15.65], [-6.34, 6.22, 17.8], [-8.22, 6.14, 17.25], [-6.18, 4.12, 17.86], [-8.17, 8.17, 7.63], [-6.13, 10.21, 7.54], [-6.13, 10.22, 9.56], [-8.17, 10.22, 9.56], [-6.13, 8.17, 9.56], [-8.18, 8.17, 11.64], [-6.13, 10.22, 11.61], [-6.13, 10.23, 13.68], [-8.18, 10.22, 13.65], [-6.14, 8.18, 13.67], [-8.25, 8.25, 15.7], [-6.12, 10.32, 15.71], [-6.15, 10.05, 17.91], [-8.22, 10.24, 17.87], [-6.2, 8.19, 17.26], [-4.08, 4.09, 7.63], [-2.05, 6.13, 7.54], [-2.04, 6.13, 9.56], [-4.09, 6.13, 9.56], [-2.04, 4.08, 9.56], [-4.09, 4.08, 11.64], [-2.04, 6.13, 11.61], [-2.06, 6.13, 13.69], [-4.09, 6.13, 13.62], [-2.04, 4.09, 13.62], [-4.1, 4.12, 15.87], [-2.11, 6.05, 15.72], [-2.25, 6.2, 17.98], [-4.27, 6.35, 17.7], [-1.99, 4.07, 17.87], [-4.08, 8.17, 7.63], [-2.05, 10.21, 7.54], [-2.04, 10.22, 9.56], [-4.09, 10.22, 9.56], [-2.04, 8.17, 9.56], [-4.09, 8.17, 11.64], [-2.04, 10.22, 11.61], [-6.11, 2.05, 13.67], [-4.08, 10.22, 13.64], [-2.04, 8.18, 13.67], [-4.09, 8.19, 15.73], [-6.1, 2.17, 15.67], [-1.94, 10.11, 17.8], [-4.03, 10.07, 17.84], [-2.01, 8.21, 17.38], [-12.26, 4.09, 7.63], [-10.22, 6.13, 7.54], [-10.22, 6.13, 9.56], [-0.0, 2.04, 9.56], [-10.22, 4.08, 9.56], [4.08, 8.17, 11.64], [-10.22, 6.13, 11.61], [-10.23, 6.13, 13.64], [-0.0, 2.04, 13.6], [-10.22, 4.08, 13.61], [-8.17, 12.16, 15.78], [-10.24, 6.12, 15.61], [-10.21, 6.06, 17.62], [0.07, 2.08, 17.38], [-10.32, 4.11, 17.73], [0.01, 4.09, 7.63], [2.04, 6.13, 7.54], [2.04, 6.13, 9.56], [-0.0, 6.13, 9.56], [-10.22, 8.17, 9.56], [-0.0, 4.08, 11.64], [2.04, 6.13, 11.61], [2.03, 6.13, 13.68], [-0.02, 6.13, 13.66], [2.03, 4.09, 13.62], [-0.04, 4.19, 15.81], [2.0, 6.06, 15.74], [1.93, 6.07, 18.0], [-0.13, 6.27, 17.85], [-10.06, 8.08, 17.82], [0.01, 8.17, 7.63], [-2.05, 2.04, 7.54], [-2.04, 2.04, 9.56], [-4.09, 2.04, 9.56], [2.04, 8.17, 9.56], [-0.0, 8.17, 11.64], [-2.04, 2.04, 11.61], [-2.03, 2.06, 13.65], [-4.08, 2.05, 13.62], [2.04, 8.17, 13.66], [0.02, 8.12, 15.77], [-2.02, 2.12, 15.63], [-1.94, 1.98, 17.65], [-3.95, 1.96, 17.6], [2.07, 8.19, 17.5], [-3.47, 4.67, 30.89], [-2.53, 2.56, 30.5], [-4.72, 3.59, 30.48], [-5.71, 4.05, 28.85], [-3.37, 4.63, 28.49], [-5.55, 5.66, 28.16], [-3.4, 2.96, 26.76], [-5.57, 3.98, 26.4], [-3.2, 4.55, 26.06], [-4.22, 5.03, 24.66], [-3.23, 2.88, 24.32], [-5.42, 3.9, 23.95], [-1.87, 3.93, 22.55], [-4.07, 4.96, 22.23], [-3.06, 2.81, 21.85], [-4.09, 3.3, 20.36], [-1.74, 3.88, 20.08], [-3.91, 4.89, 19.91], [-6.65, 7.85, 30.89], [-5.71, 5.74, 30.5], [-7.9, 6.76, 30.48], [-8.89, 7.23, 28.85], [-6.55, 7.81, 28.49], [-8.73, 8.83, 28.16], [-6.57, 6.13, 26.76], [-8.75, 7.16, 26.4], [-6.38, 7.73, 26.06], [-7.4, 8.21, 24.66], [-6.4, 6.05, 24.3], [-8.58, 7.07, 23.94], [-5.07, 7.11, 22.54], [-7.25, 8.12, 22.16], [-6.25, 5.97, 21.79], [-7.28, 6.47, 20.26], [-4.85, 7.01, 20.13], [-7.09, 8.08, 19.76], [-4.83, 1.95, 30.89], [0.2, 8.01, 30.5], [-1.99, 9.03, 30.48], [-2.99, 9.5, 28.85], [-4.73, 1.91, 28.49], [-6.91, 2.93, 28.16], [-0.67, 8.4, 26.76], [-2.85, 9.43, 26.4], [-4.57, 1.82, 26.06], [-5.58, 2.3, 24.66], [-0.51, 8.32, 24.31], [-2.68, 9.35, 23.95], [-3.26, 1.22, 22.58], [-5.44, 2.24, 22.22], [-0.37, 8.25, 21.88], [-1.39, 8.73, 20.38], [-3.16, 1.15, 20.26], [-5.31, 2.18, 19.92], [-8.01, 5.13, 30.89], [-7.07, 3.01, 30.5], [-9.26, 4.04, 30.48], [-10.25, 4.5, 28.85], [-7.91, 5.09, 28.49], [-10.09, 6.11, 28.16], [-7.94, 3.41, 26.76], [-10.12, 4.44, 26.4], [-7.75, 5.0, 26.06], [-8.76, 5.48, 24.66], [-7.78, 3.33, 24.31], [-9.94, 4.36, 23.95], [-6.43, 4.39, 22.54], [-8.62, 5.43, 22.17], [-7.61, 3.26, 21.82], [-8.64, 3.77, 20.33], [-6.28, 4.31, 20.05], [-8.54, 5.38, 19.79], [1.07, 4.22, 30.89], [-10.25, 6.19, 30.5], [-0.18, 3.13, 30.48], [-1.17, 3.6, 28.85], [1.17, 4.18, 28.49], [-1.01, 5.2, 28.16], [1.15, 2.5, 26.76], [-1.03, 3.53, 26.4], [1.34, 4.09, 26.06], [0.32, 4.57, 24.66], [-10.95, 6.51, 24.32], [-0.86, 3.44, 23.96], [-9.6, 7.56, 22.54], [0.46, 4.51, 22.24], [-10.8, 6.44, 21.82], [0.44, 2.83, 20.25], [-9.5, 7.55, 20.12], [0.59, 4.47, 19.91], [-2.11, 7.4, 30.89], [-1.17, 5.28, 30.5], [-3.36, 6.31, 30.48], [-4.35, 6.77, 28.85], [-2.01, 7.36, 28.49], [-4.19, 8.38, 28.16], [-2.03, 5.68, 26.76], [-4.21, 6.71, 26.4], [-1.84, 7.27, 26.06], [-2.86, 7.75, 24.66], [-1.87, 5.59, 24.32], [-4.05, 6.63, 23.95], [-0.53, 6.66, 22.57], [-2.71, 7.68, 22.22], [-1.69, 5.52, 21.85], [-2.72, 6.0, 20.43], [-0.35, 6.58, 20.13], [-2.55, 7.61, 19.84], [-5.28, 10.58, 30.89], [-4.35, 8.46, 30.5], [-6.53, 9.49, 30.48], [-7.53, 9.95, 28.85], [-5.19, 10.54, 28.49], [-7.37, 11.56, 28.16], [-5.21, 8.86, 26.76], [-7.39, 9.89, 26.4], [-5.02, 10.45, 26.06], [-6.04, 10.93, 24.66], [-5.04, 8.78, 24.31], [-7.22, 9.8, 23.95], [-3.71, 9.84, 22.54], [-5.91, 10.87, 22.24], [-4.88, 8.7, 21.83], [-5.92, 9.17, 20.38], [-3.62, 9.78, 20.1], [-5.79, 10.82, 19.96], [-0.29, 1.5, 30.89], [-7.52, 11.64, 30.5], [2.55, 8.58, 30.48], [-2.53, 0.87, 28.85], [-0.19, 1.45, 28.49], [-2.37, 2.48, 28.16], [3.87, 7.95, 26.76], [-2.4, 0.8, 26.4], [-0.03, 1.37, 26.06], [-1.04, 1.85, 24.66], [-8.23, 11.95, 24.32], [1.87, 8.9, 23.96], [-10.97, 4.85, 22.56], [-0.9, 1.79, 22.2], [-8.09, 11.88, 21.86], [3.16, 8.3, 20.38], [-10.85, 4.75, 20.2], [-0.82, 1.72, 19.83], [2.44, 6.95, 30.89], [-8.89, 8.92, 30.5], [1.19, 5.86, 30.48], [0.19, 6.32, 28.85], [2.53, 6.9, 28.49], [0.35, 7.93, 28.16], [2.51, 5.23, 26.76], [0.33, 6.25, 26.4], [2.7, 6.82, 26.06], [1.68, 7.3, 24.66], [-9.58, 9.22, 24.31], [0.5, 6.17, 23.96], [-8.25, 10.29, 22.56], [1.82, 7.24, 22.26], [-9.42, 9.16, 21.85], [1.78, 5.57, 20.46], [-8.13, 10.21, 20.1], [1.96, 7.19, 19.93]], "largest_force_eV_per_A": 0.067}, "run_times": ["structure search with the learned potential PET-MAD and D3 (267 atoms): 583 s on 16 vCPUs (AMD EPYC).", "r²SCAN+rVV10 relaxation of a slab in our DFT code, 4 runs (105 to 267 atoms): 656 to 7,557 s each on 16 vCPUs (Intel Xeon).", "r²SCAN+rVV10 single point of a slab in our DFT code (267 atoms): 1,164 s on 60 vCPUs (AMD EPYC).", "r²SCAN+rVV10 single point of a slab in our DFT code, 2 runs (105 atoms): 589 to 1,177 s each on 16 vCPUs (Intel Xeon).", "r²SCAN+rVV10 relaxation of a slab in our DFT code, 2 runs (162 to 267 atoms): 313 to 461 s each on 16 vCPUs (AMD EPYC, Intel Xeon).", "r²SCAN+rVV10 single point of a slab in our DFT code (162 atoms): 292 s on 16 vCPUs (Intel Xeon).", "r²SCAN+rVV10 single point of a slab in our DFT code (267 atoms): 455 s on 60 vCPUs (Intel Xeon)."]}